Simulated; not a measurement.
{"formula": "Fe", "space_group": "P6/mmm", "property": "Bader charges", "method": {"name": "r²SCAN, with Bader's analysis of the density", "program": "our DFT code", "known_error": "In our tests on over 100 crystals, our DFT code's and VASP's mean charges of an element differed by 0.01 e in the median, and by about 0.3 e at most, in perchlorates, where our DFT code's match a calculation with all the electrons."}, "notes": ["Sites are numbered by element in the order of the structure's list, and are given only where an element's atoms differ by 0.05 e or more.", "A Bader charge is not an oxidation state: in a salt it's usually smaller, and in an alloy it also counts how the atoms share the space.", "Our own script averages the atoms' charges, and gives any maximum of the density on a bond between two like atoms of a non-metal or metalloid to those atoms.", "Electrons between the atoms, as in an electride, count as an atom's unless the density has a maximum there.", "The remaining notes are on the crystal's structure and ground state.", "r²SCAN can give a metal moments that are too large, or that the real one lacks, and can choose the wrong order."], "caution": "The crystal's structure or ground state is in some doubt; see the notes after the results.", "values": {"mean_charges_e": {"Fe": 0.0}, "charges_of_unlike_sites_e": {"Fe1": 0.07, "Fe2": -0.04}, "mean_basin_volumes_Å3": {"Fe": 12.3}}, "structure": {"cell": {"a": 4.209, "c": 2.4}, "sites": [["Fe", "1a", 0, 0, 0], ["Fe", "2d", "1/3", "2/3", 0.5]], "relaxed_in": "r²SCAN", "starting_structure": "a calculated one from the Alexandria database"}, "ground_state": {"method": "r²SCAN", "program": "our DFT code", "energy_above_hull_meV_per_atom": 144, "magnetic_order": "ferromagnetic"}, "notes_on_the_results": {"notes": ["The remaining notes are on the crystal's structure and ground state.", "Another structure of this formula, a measured one (COD 9006587) in space group Im-3m, lies 144 meV per atom below the crystal."]}, "run_times": {"this_property": ["Our DFT code, r²SCAN single point with Bader charges (3 atoms, 6,912 k-points, spin-polarised): 43 s on 4 vCPUs (Intel Xeon)."]}}